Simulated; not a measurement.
{"formula": "ZnF2", "space_group": "Pbcn", "property": "Seebeck coefficient against doping and temperature", "of": {"carriers": "electrons"}, "method": {"name": "Boltzmann equation at a constant relaxation time, on r²SCAN's bands with spin–orbit coupling", "program": "The DFT code and BoltzTraP2 26.3.1", "known_error": "In our only tests with gaps over 1 eV in r²SCAN, on three oxides and TiCoSb, whose gaps reach 2.2 eV, it fell short of all 14 measured coefficients, typically by a third."}, "notes": ["BoltzTraP2 interpolated the bands from 322 k-points that symmetry leaves distinct, and misses further points near the edges by about 1 meV.", "Each mass is that of one parabolic band with as many electrons and the same conductivity or Seebeck coefficient.", "The values without an axis are for grains of all orientations side by side.", "While one sign of carrier conducts, the coefficient depends on how the relaxation time changes with energy, and not on its length. The second set of values has scattering in proportion to the density of states, which in doped crystals missed measurements by more, nearly always falling short, and sometimes had the wrong sign.", "The highest power factor is sought among the dopings of 10¹⁷ to 10²¹ per cm³ that give the coefficient the carriers' own sign, and leave the Fermi level within 0.5 eV of the gap.", "Doping only moves the Fermi level in the static crystal's bands, which is crude at 10²¹ per cm³. Phonon drag and polarons are left out, and whether the crystal can be so doped or so heated isn't calculated.", "The remaining notes are on the crystal's structure and ground state.", "The gap of a halide in r²SCAN is typically 25 to 35% too narrow, by our tests."], "caution": "Some of these results are doubtful; see the notes after them.", "structure": {"cell": {"a": 4.675, "b": 5.659, "c": 5.138}, "sites": [["Zn", "4c", 0, 0.162, 0.25], ["F", "8d", 0.2315, 0.1121, 0.5804]], "relaxed_in": "r²SCAN", "starting_structure": "a calculated one from the Materials Project"}, "values": {"net_doping_per_cm3": [1e+18, 1e+19, 1e+20, 1e+21], "seebeck_coefficient_microvolt_per_K": {"300 K": [-390, -200, -61, null], "600 K": [-479, -284, -113, null], "900 K": [-532, -336, -154, null]}, "seebeck_coefficient_with_scattering_by_density_of_states_microvolt_per_K": {"300 K": [-341, -159, -40, null], "600 K": [-432, -239, -80, null], "900 K": [-484, -289, -114, null]}, "seebeck_coefficient_by_axis_microvolt_per_K": {"a": {"300 K": [-389, -200, -61, null], "600 K": [-479, -284, -113, null], "900 K": [-532, -335, -154, null]}, "b": {"300 K": [-390, -200, -61, null], "600 K": [-479, -284, -114, null], "900 K": [-532, -336, -154, null]}, "c": {"300 K": [-389, -200, -62, null], "600 K": [-479, -284, -113, null], "900 K": [-532, -336, -154, null]}}, "conductivity_over_relaxation_time_1e18_per_ohm_m_s": {"300 K": [0.063, 0.62, 6.1, null], "600 K": [0.062, 0.61, 6.0, null], "900 K": [0.061, 0.6, 5.9, null]}, "conductivity_over_relaxation_time_by_axis_1e18_per_ohm_m_s": {"a": {"300 K": [0.061, 0.61, 5.9, null], "600 K": [0.06, 0.6, 5.9, null], "900 K": [0.059, 0.59, 5.8, null]}, "b": {"300 K": [0.062, 0.62, 6.0, null], "600 K": [0.061, 0.61, 6.0, null], "900 K": [0.06, 0.6, 5.9, null]}, "c": {"300 K": [0.064, 0.64, 6.2, null], "600 K": [0.063, 0.63, 6.2, null], "900 K": [0.062, 0.62, 6.1, null]}}, "fermi_level_above_the_conduction_band_bottom_eV": {"300 K": [-0.05, 0.02, 0.17, null], "600 K": [-0.16, -0.03, 0.16, null], "900 K": [-0.29, -0.1, 0.14, null]}, "conductivity_mass_in_electron_masses": {"300 K": [0.45, 0.45, 0.46, null], "600 K": [0.46, 0.46, 0.47, null], "900 K": [0.47, 0.47, 0.48, null]}, "seebeck_mass_in_electron_masses": {"300 K": [0.44, 0.45, 0.45, null], "600 K": [0.45, 0.45, 0.45, null], "900 K": [0.45, 0.45, 0.45, null]}, "highest_power_factor_over_relaxation_time_1e10_W_per_m_K2_s": {"300 K": 2.8, "600 K": 7.8, "900 K": 14}, "doping_at_that_power_factor_per_cm3": {"300 K": 3e+19, "600 K": 7e+19, "900 K": 1e+20}, "seebeck_coefficient_at_that_power_factor_microvolt_per_K": {"300 K": -129, "600 K": -132, "900 K": -133}, "gap_of_these_bands_eV": 4.42}, "ground_state": {"method": "r²SCAN", "program": "dft", "energy_above_hull_meV_per_atom": 0, "magnetic_order": "none"}, "notes_on_the_results": {"notes": ["The bands have a gap of 4.42 eV, against a gap of 4.43 eV without spin–orbit coupling.", "Within 0.3 eV of their bottom, the conduction bands have minima at Γ (one valley).", "A null Seebeck coefficient at one doping is where the Fermi level would lie over 0.5 eV beyond the gap, which wasn't calculated."]}, "run_times": {"this_property": ["r²SCAN+SOC single point with band energies, 4 runs (12 atoms, 72 k-points): from 8 s (bands at 34 k-points) to 23 s (bands at 249 k-points) on 16 vCPUs (AMD EPYC), summing to 65 s.", "BoltzTraP2, band interpolation and Boltzmann transport (12 atoms, 9 bands, 322 irreducible k-points): 5 s on 4 vCPUs (AMD EPYC).", "BoltzTraP2, band interpolation and search for valleys (12 atoms, 9 bands, 322 irreducible k-points): 3 s on 4 vCPUs (AMD EPYC).", "Together these used 18 vCPU-minutes."]}}